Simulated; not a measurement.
{"formula": "Ti2Co3Sn2", "space_group": "R3m", "property": "relaxed structure and formation energy", "method": {"name": "r²SCAN", "program": "dft", "known_error": "On magnetic metals in our tests, it missed measured formation enthalpies by 0.08 eV per atom and volumes by 2% on average. Its competing phases and elements may have used any of our builds. Put on one zero, their energies agreed within 0.13 meV per atom in nine of ten, but about one magnetic run in fifty ended in another state."}, "notes": ["A learned potential took the relaxation's first steps, and DFT finished it. No distortion of lower symmetry was looked for, except any that an order of spins or orbitals brings, so the crystal may be unstable against one.", "The values with spin–orbit coupling rest on a further run, with no atom moved and the spins started along c. All the others leave it out.", "The hull is built from a list of measured and predicted phases of these elements, in the same method. Most of those were relaxed by a learned potential and then loosely by DFT, which in a few left the potential's cell as it was.", "In our tests the cohesive energies of 22 transition metals missed by 0.4 eV per atom on average, and a compound carries its elements' errors in proportion.", "The states at the Fermi level are averaged over about 0.1 eV.", "A label such as Ti1 counts that element's sites, in the structure's order.", "The formation energy is relative to ω-Ti (lower in r²SCAN than its usual form), ferromagnetic fcc Co (lower in r²SCAN than its usual form) and grey Sn.", "Our list of phases has no other structure of this formula, so none was compared.", "The relaxed crystal is itself among the listed phases, one from the Materials Project.", "r²SCAN puts the magnetic metals Cr, Fe and Co too low in energy beside many of their compounds, so one that has been made can seem unstable, most of all where that element is among its competing phases. In our tests, the formation energies of CoSb, Co₂P, Zr₂Co, HfCo₂, FeGe, FeSi and Cr₃Si lay about 0.1 to 0.2 eV per atom above measured ones, but those of Pt's alloys with Cr or Fe (CrPt₃, FePt, FePt₃ and Fe₃Pt) lay about as far below. r²SCAN puts grey tin, the reference for Sn, about 0.1 eV per atom too far below white tin, the metal (against the real difference in Mehl et al., arXiv:2010.07168). So a metal's formation energy can be about 0.1 eV too high for each Sn atom, as our fit to measured intermetallics also finds, with a wide scatter. That changes its energy above the hull only where elemental Sn is a competing phase.", "r²SCAN can give a metal moments that are too large, or that the real one lacks, and can choose the wrong order."], "caution": "Some of these results are doubtful; see the notes after them.", "structure": {"cell": {"a": 4.23, "c": 20.54}, "sites": [["Ti", "3a", 0, 0, 0], ["Ti", "3a", 0, 0, 0.4931], ["Co", "3a", 0, 0, 0.1241], ["Co", "3a", 0, 0, 0.6189], ["Co", "3a", 0, 0, 0.8717], ["Sn", "3a", 0, 0, 0.2517], ["Sn", "3a", 0, 0, 0.7435]], "relaxed_in": "r²SCAN", "before_relaxation": {"source": "a calculated one from the Materials Project", "space_group": "R3m", "cell": {"a": 4.233, "c": 20.529}, "sites": [["Ti", "3a", 0, 0, 0], ["Ti", "3a", 0, 0, 0.4936], ["Co", "3a", 0, 0, 0.126], ["Co", "3a", 0, 0, 0.6201], ["Co", "3a", 0, 0, 0.871], ["Sn", "3a", 0, 0, 0.2527], ["Sn", "3a", 0, 0, 0.7438]]}}, "values": {"formation_energy_eV_per_atom": -0.349, "energy_above_hull_meV_per_atom": 23, "cohesive_energy_eV_per_atom": 4.64, "band_gap_eV": 0.0, "states_at_fermi_level_per_eV_per_atom": 0.67, "unenhanced_sommerfeld_coefficient_mJ_per_K2_per_mol_of_atoms": 1.57, "density_g_per_cm3": 7.98, "volume_Å3_per_atom": 15.15, "magnetic_order": "antiferromagnetic", "kind_of_order_is_decided_in_this_method": false, "net_moment_μB_per_formula_unit": 0.0, "formation_energy_with_spin_orbit_eV_per_atom": -0.349, "band_gap_with_spin_orbit_eV": 0.0, "states_at_fermi_level_with_spin_orbit_per_eV_per_atom": 0.67, "dimensions_of_bonding": 3, "is_polar": true, "nearest_neighbours_Å": {"Co–Sn": 2.54, "Ti–Co": 2.55}, "neighbours": {"Ti1": "5 Co (1 at 2.55, 3 at 2.63 and 1 at 2.64 Å) and 6 Sn (3 at 2.91 and 3 at 2.96 Å)", "Ti2": "7 Co (3 at 2.55, 1 at 2.58 and 3 at 2.61 Å) and 6 Sn (3 at 2.98 and 3 at 3.09 Å)", "Co1": "4 Ti at 2.55 Å, 4 Sn (1 at 2.62 and 3 at 2.63 Å) and 3 Co at 2.95 Å", "Co2": "4 Sn (3 at 2.54 and 1 at 2.56 Å), 4 Ti (1 at 2.58 and 3 at 2.63 Å) and 3 Co at 2.95 Å", "Co3": "4 Ti (3 at 2.61 and 1 at 2.64 Å), 4 Sn (3 at 2.62 and 1 at 2.63 Å) and 6 Co at 2.95 Å", "Sn1": "7 Co (3 at 2.54 and 4 at 2.62 Å) and 6 Ti (3 at 2.96 and 3 at 3.09 Å)", "Sn2": "5 Co (1 at 2.56 and 4 at 2.63 Å) and 6 Ti (3 at 2.91 and 3 at 2.98 Å)"}, "lowest_mixture_of_other_formulas": [{"formula": "Co2TiSn", "space_group": "Fm-3m", "share_of_atoms": 0.857, "formation_energy_eV_per_atom": -0.373, "structure_is_from": "the Materials Project"}, {"formula": "Ti6Sn5", "space_group": "P6_3/mmc", "share_of_atoms": 0.098, "formation_energy_eV_per_atom": -0.397, "structure_is_from": "the Materials Project"}, {"formula": "Ti2Sn3", "space_group": "Cmce", "share_of_atoms": 0.045, "formation_energy_eV_per_atom": -0.303, "structure_is_from": "the Materials Project"}], "energy_above_that_mixture_meV_per_atom": 23}, "notes_on_the_results": {"notes": ["The magnetic order is undecided, since the lowest states are too close to rank with confidence.", "In its magnetic order, a distortion strains the crystal by up to 0.5% and shifts atoms by up to 0.02 Å, which is averaged out in the structure that is given."]}, "run_times": {"relaxation_and_ground_state": ["r²SCAN single point (7 atoms, 108 k-points, spin-polarised): 2.3 min on 4 vCPUs (Intel Xeon Platinum 8259CL).", "r²SCAN relaxation (7 atoms, 392 k-points, spin-polarised, 6 steps): 39 s on 4 vCPUs (Intel Xeon 6975P-C).", "r²SCAN single point, 10 runs (light settings): from 8 s (7 atoms, 338 k-points) to 45 s (14 atoms, 169 k-points, spin-polarised) on 4 vCPUs, summing to 4.0 min.", "r²SCAN single point, 9 runs (14 atoms, spin-polarised): from 16 s to 59 s (both of those: 196 k-points, light settings) on 16 vCPUs, summing to 5.2 min.", "r²SCAN single point (7 atoms, 864 k-points, spin-polarised): 31 s on 4 vCPUs (AMD EPYC 9R45).", "r²SCAN relaxation (14 atoms, 200 k-points, spin-polarised, 6 steps): 37 s on 16 vCPUs (AMD EPYC).", "r²SCAN single point with band energies (14 atoms, 432 k-points, bands at 299 k-points, spin-polarised): 51 s on 16 vCPUs (AMD EPYC).", "r²SCAN single point with density of states (14 atoms, 96 k-points, 768-point k-mesh for the density of states, spin-polarised): 35 s on 16 vCPUs (AMD EPYC).", "r²SCAN+SOC single point with density of states (14 atoms, 96 k-points, 768-point k-mesh for the density of states): 2.8 min on 16 vCPUs (Intel Xeon).", "Together these used 3.2 vCPU-hours."]}}